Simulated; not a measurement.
{"formula": "CaRe2O8", "space_group": "P-3m1", "property": "refractive index and optical absorption", "method": {"name": "r²SCAN+rVV10 by independent particles, moved to HSE06's gap, without excitons, local fields, phonons or spin–orbit coupling", "program": "dft", "known_error": "In our tests on 54 crystals with direct gaps over 1.2 eV, it missed the refractive index measured below the gap by 3% on average, while Abbe numbers were about a quarter too high, and absorption near the edge was often only half the measured."}, "notes": ["Local fields would lower the index and the absorption most for light polarised perpendicular to its layers. In our tests on four layered semiconductors, that index less the one within the layers was 0.2 to 0.6 too high, so a large birefringence may be half the real one, and a small one many times too small or of the wrong sign.", "The onsets share the error of HSE06's gap. In our tests on 35 oxides of early transition metals to which it gave over 4 eV, HSE06's gap was always wider than the measured one, mostly an edge of absorption, by 1.0 eV on average.", "The remaining notes are on the crystal's structure and ground state.", "The gap in r²SCAN+rVV10 is typically 20 to 30% too narrow, by our tests."], "caution": "The crystal's structure or ground state is in some doubt; see the notes after the results.", "structure": {"cell": {"a": 6.332, "c": 4.891}, "sites": [["Ca", "1a", 0, 0, 0], ["Re", "2d", "1/3", "2/3", 0.3481], ["O", "2d", "1/3", "2/3", 0.6976], ["O", "6i", 0.1827, 0.8173, 0.2418]], "relaxed_in": "r²SCAN+rVV10", "starting_structure": "a calculated one, made by putting other elements into a structure from the Materials Project or the Crystallography Open Database and relaxing it with the learned potential PET-OMat"}, "values": {"refractive_index_at_long_wavelengths": 1.93, "electronic_permittivity": 3.71, "refractive_index_at_589_nm": 1.97, "birefringence_at_long_wavelengths": 0.006, "birefringence_at_589_nm": 0.008, "abbe_number": 30, "onset_of_direct_absorption_at_1_per_μm_eV": 5.52, "onset_above_band_gap_eV": 0.06, "onset_of_direct_absorption_at_10_per_μm_eV": 5.61, "direct_absorption_at_589_nm_per_μm": 0, "efficiency_of_an_ideal_solar_cell_0.5_μm_thick_by_direct_absorption_percent": 0.0}, "ground_state": {"method": "r²SCAN+rVV10", "program": "dft", "energy_above_hull_meV_per_atom": 0, "magnetic_order": "none"}, "notes_on_the_results": {"notes": ["Every transition is moved up by 1.09 eV, which makes the least direct gap 5.52 eV, as in HSE06. The band gap in HSE06 is 5.47 eV, and without phonons nothing is absorbed between the two.", "The transition across r²SCAN+rVV10's least direct gap, at A, is allowed: its Kane energy 2|p|²/m is 1.09 eV, as a mean over polarisations (0.64 across c and 2.0 along c). Several states lie at each end, and the Kane energy is summed over those at one end.", "Up to 13 eV, the mean ε₂, smoothed by 0.1 eV, has peaks of 9.7 at 6.4 eV, 3.7 at 7.8 eV, 6.2 at 10.2 eV and 4.9 at 11.4 eV.", "The remaining notes are on the crystal's structure and ground state.", "The crystal's relaxation moved far from the starting structure."]}, "run_times": {"this_property": ["HSE06 single point with band energies (11 atoms, 36 k-points, bands at 3 k-points): 8 s on 16 vCPUs (Intel Xeon 6975P-C).", "r²SCAN+rVV10 single point with independent-particle optics (11 atoms, 150 k-points, 95 bands, k·p interpolation between the k-points): 44 s on 4 vCPUs (Intel Xeon).", "r²SCAN+rVV10 single point with independent-particle optics (11 atoms, 150 k-points, 1 k-point for the optics, 36 empty bands): 21 s on 4 vCPUs (Intel Xeon).", "Together these used 6.5 vCPU-minutes."]}}